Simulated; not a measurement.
{"formula": "NiAu6", "space_group": "C2/m", "property": "magnetic ground state among collinear orders", "method": {"name": "r²SCAN", "program": "dft", "known_error": "On metals of V to Ni other than oxides and halides in our tests, it told rightly whether a magnet has a net moment or is an antiferromagnet in 82 of 96, made strong magnets' net moments 14% too large on average, and gave moments to 13 of 22 that have no magnetic order. Its competing phases and elements may have used any of our builds. Put on one zero, their energies agreed within 0.13 meV per atom in nine of ten, but about one magnetic run in fifty ended in another state."}, "notes": ["The moments are spins alone, and a site's is that within a sphere whose radius is about 0.4 of its atom's shortest bond.", "Plain r²SCAN's moments in the antiferromagnetic metals that we tested were about right where the measured ones are large, but 1 to 2 μB too high where those are about 2 μB or less. Plain r²SCAN also gives moments, small or large, to many metals that have no magnetic order."], "caution": "Some of these results are doubtful; see the notes after them.", "values": {"magnetic_order": "antiferromagnetic", "kind_of_order_is_decided_in_this_method": true, "net_moment_μB_per_formula_unit": 0.0, "site_moments_μB": {"Ni": [0.65, -0.65]}, "list_of_orders_from_another_structure_or_filling": [{"order": "parallel spins (0.2 μB on Ni)", "energy_meV_per_magnetic_atom": -24}, {"order": "parallel spins", "energy_meV_per_magnetic_atom": 0}, {"order": "spins opposed in 1/3 of the Ni–Ni pairs at 4.55 Å (0.5 μB on Ni)", "energy_meV_per_magnetic_atom": 5.5}, {"order": "the ground state's order (spins opposed in 2/3 of the Ni–Ni pairs at 4.55 Å)", "energy_meV_per_magnetic_atom": 6.7}]}, "structure": {"cell": {"a": 7.5, "b": 4.848, "c": 7.425, "beta": 119.41}, "sites": [["Ni", "2a", 0, 0, 0], ["Au", "4i", 0.1368, 0, 0.4163], ["Au", "4i", 0.29, 0, 0.863], ["Au", "4i", 0.421, 0, 0.2805]], "relaxed_in": "r²SCAN", "starting_structure": "a calculated one from the Alexandria database"}, "ground_state": {"method": "r²SCAN", "program": "dft", "energy_above_hull_meV_per_atom": 78}, "notes_on_the_results": {"notes": ["By their coarse meshes of k-points, the list's energies can be several meV off.", "The runs in the list of orders had another structure, spin state or filling of the orbitals than the ground state, so their energies don't measure the coupling of its spins.", "In a separate calculation of its elastic constants at 0 K, a strain lowered the structure's energy, so it came out mechanically unstable. These values are for it undistorted.", "The crystal's relaxation began in space group R-3m with 7 atoms in the primitive cell, and didn't keep that symmetry.", "Spins are opposed in all of the Ni–Ni pairs at 4.47 Å and in none at 4.85 Å. The spins form alternating (100) layers, 3.3 Å apart.", "This is the lowest state found from seven collinear starts. The list's distances and energies, per Ni, are from rougher runs with fewer k-points, on the structure to which parallel spins first relaxed. With the full k-points, this state lies 6.9 meV per Ni below parallel spins. The list leaves out the state without moments, which lies at +10.0.", "This order ends lower than in the list, after a relaxation that strains the crystal by up to 12.2% and shifts atoms by up to 0.05 Å.", "Parallel spins gain 75 meV per Ni by a distortion that changes the crystal's symmetry, to which an opposed order led, and the comparison allows for that.", "Its bands and formation energy have no values with spin–orbit coupling, since the further runs for that didn't find the crystal's magnetic state again.", "The sizes of their spin moments in μB with the coupling, and in brackets without it, are: Ni 0.23 (0.33)."]}}